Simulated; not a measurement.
{"formula": "Bi2Se2S", "space_group": "Immm", "property": "Seebeck coefficient against doping and temperature", "of": {"carriers": "holes"}, "method": {"name": "Boltzmann equation at a constant relaxation time, on HSE06's bands with spin–orbit coupling, as our own script fitted them to its levels and r²SCAN's", "program": "The DFT code and BoltzTraP2 26.3.1", "known_error": "In our tests on five undoped semimetals at 300 K, it had the wrong sign in two, and missed the measured coefficients by 8 to 79 μV/K, while it gave another, Fe₂VAl, a false gap of about 1 eV. In later tests with the DFT code on ScAs and WSi₂, whose bands overlap by over 1 eV, it had the right signs, and missed their small coefficients by up to 7 μV/K. In our tests on 16 doped crystals with gaps under 1 eV in r²SCAN, it missed 66 measured coefficients by 20 μV/K in the median, and nine in ten by under 70."}, "notes": ["BoltzTraP2 interpolated the bands from 724 k-points that symmetry leaves distinct, and misses further points near the edges by about 2 meV.", "The undoped values hang on the gap, and the coefficient above all on the assumption that electrons and holes have the same relaxation time.", "Each mass is that of one parabolic band with as many holes and the same conductivity or Seebeck coefficient. Those are of the holes alone, and count the undoped crystal's own among them.", "The values without an axis are for grains of all orientations side by side.", "While one sign of carrier conducts, the coefficient depends on how the relaxation time changes with energy, and not on its length. The second set of values has scattering in proportion to the density of states, which in doped crystals missed measurements by more, nearly always falling short, and sometimes had the wrong sign.", "Doping only moves the Fermi level in the static crystal's bands, which is crude at 10²¹ per cm³. Phonon drag and polarons are left out, and whether the crystal can be so doped or so heated isn't calculated.", "The remaining notes are on the crystal's structure and ground state.", "Without spin–orbit coupling, the gap in r²SCAN+rVV10 of a compound of Pb, Bi or Po can be far wider than the real one, as it is in PbTe and Bi₂Te₃.", "With spin–orbit coupling a gap in r²SCAN+rVV10 is usually too narrow, so it needn't be nearer the real one than the gap without."], "caution": "Some of these results are doubtful; see the notes after them.", "structure": {"cell": {"a": 4.053, "b": 5.861, "c": 12.232}, "sites": [["Bi", "4i", 0, 0, 0.1607], ["Se", "4j", 0.5, 0, 0.3312], ["S", "2b", 0, 0.5, 0.5]], "relaxed_in": "r²SCAN+rVV10", "starting_structure": "a calculated one from the Open Quantum Materials Database"}, "values": {"net_doping_per_cm3": [1e+18, 1e+19, 1e+20, 1e+21], "seebeck_coefficient_microvolt_per_K": {"300 K": [255, 192, 112, 39], "600 K": [-2, 195, 197, 79], "900 K": [-53, 4, 214, 111]}, "seebeck_coefficient_with_scattering_by_density_of_states_microvolt_per_K": {"300 K": [107, 59, -5, 8], "600 K": [-100, -33, 26, -1], "900 K": [-87, -86, -17, -3]}, "seebeck_coefficient_by_axis_microvolt_per_K": {"a": {"300 K": [224, 208, 148, 75], "600 K": [-25, 217, 268, 138], "900 K": [-21, 49, 295, 174]}, "b": {"300 K": [257, 191, 110, 30], "600 K": [1, 192, 187, 59], "900 K": [-60, -7, 196, 85]}, "c": {"300 K": [252, 182, 109, 48], "600 K": [3, 198, 204, 114], "900 K": [-27, 33, 245, 158]}}, "conductivity_over_relaxation_time_1e18_per_ohm_m_s": {"300 K": [0.33, 2.3, 15, 73], "600 K": [1.7, 2.1, 11, 65], "900 K": [5.1, 4.9, 9.4, 55]}, "conductivity_over_relaxation_time_by_axis_1e18_per_ohm_m_s": {"a": {"300 K": [0.063, 0.43, 3.2, 34], "600 K": [0.49, 0.55, 3.4, 35], "900 K": [1.8, 1.7, 3.7, 33]}, "b": {"300 K": [0.83, 5.8, 37, 170], "600 K": [4.1, 5.1, 28, 140], "900 K": [12, 12, 22, 110]}, "c": {"300 K": [0.1, 0.67, 4.1, 20], "600 K": [0.47, 0.58, 3.2, 20], "900 K": [1.4, 1.4, 2.8, 20]}}, "undoped_seebeck_coefficient_microvolt_per_K": {"300 K": -28, "600 K": -30, "900 K": -59}, "undoped_seebeck_coefficient_with_scattering_by_density_of_states_microvolt_per_K": {"300 K": -113, "600 K": -104, "900 K": -87}, "undoped_seebeck_coefficient_by_axis_microvolt_per_K": {"a": {"300 K": -118, "600 K": -55, "900 K": -28}, "b": {"300 K": -21, "600 K": -27, "900 K": -66}, "c": {"300 K": -11, "600 K": -26, "900 K": -33}}, "undoped_conductivity_over_relaxation_time_1e18_per_ohm_m_s": {"300 K": 0.2, "600 K": 1.7, "900 K": 5.1}, "undoped_conductivity_over_relaxation_time_by_axis_1e18_per_ohm_m_s": {"a": {"300 K": 0.049, "600 K": 0.51, "900 K": 1.8}, "b": {"300 K": 0.5, "600 K": 4.2, "900 K": 12}, "c": {"300 K": 0.059, "600 K": 0.48, "900 K": 1.5}}, "undoped_carriers_of_each_sign_per_cm3": {"300 K": 2.9e+17, "600 K": 4.1e+18, "900 K": 1.7e+19}, "fermi_level_below_the_valence_band_top_eV": {"300 K": [-0.02, 0.05, 0.14, 0.3], "600 K": [-0.08, -0.03, 0.1, 0.28], "900 K": [-0.12, -0.1, 0.02, 0.25]}, "conductivity_mass_in_electron_masses": {"300 K": [0.1, 0.12, 0.19, 0.38], "600 K": [0.2, 0.2, 0.25, 0.43], "900 K": [0.31, 0.31, 0.33, 0.51]}, "seebeck_mass_in_electron_masses": {"300 K": [0.31, 0.42, 0.89, 1.3], "600 K": [0.76, 0.79, 1.0, 1.4], "900 K": [1.1, 1.1, 1.2, 1.4]}, "highest_power_factor_over_relaxation_time_1e10_W_per_m_K2_s": {"300 K": 22, "600 K": 54, "900 K": 77}, "doping_at_that_power_factor_per_cm3": {"300 K": 2e+20, "600 K": 3e+20, "900 K": 5e+20}, "seebeck_coefficient_at_that_power_factor_microvolt_per_K": {"300 K": 87, "600 K": 136, "900 K": 152}, "with_a_coefficient_of_at_least_100_microvolt_per_K": {"highest_power_factor_over_relaxation_time_1e10_W_per_m_K2_s": {"300 K": 21}, "doping_at_that_power_factor_per_cm3": {"300 K": 2e+20}, "seebeck_coefficient_at_that_power_factor_microvolt_per_K": {"300 K": 100}}, "gap_of_these_bands_eV": 0.1}, "ground_state": {"method": "r²SCAN+rVV10", "program": "dft", "energy_above_hull_meV_per_atom": 77, "magnetic_order": "none"}, "notes_on_the_results": {"notes": ["The bands are r²SCAN's, corrected by a fit to HSE06's own levels at 68 k-points. Near the edges the fit misses a point that is left out of it by about 7 meV, on average.", "The bands have a gap of 0.10 eV, against a gap of 0.03 eV in r²SCAN with spin–orbit coupling. A narrow gap or an overlap can change much with the method, and these results with it.", "Within 0.3 eV of their top, the valence bands have maxima at a point near k = (0, 0.58, 0) (2 valleys) and at the zone-boundary point k = (0.5, 0.5, 0) (2 valleys, 0.09 eV lower). Here k is in the reciprocal axes of the conventional cell. Valleys with a barrier of under 15 meV between them count as one.", "The undoped crystal's own electrons and holes change the coefficient by 10 μV/K or more up to 10¹⁸ per cm³ at 300 K, up to 10¹⁹ at 600 K and up to 10²⁰ at 900 K, and the second set's often at heavier doping and lower temperature too. Those values, of which some even have their sign reversed, hang on the gap, and on giving electrons and holes the same relaxation time.", "The highest power factor is sought among the dopings of 10¹⁷ to 10²¹ per cm³ that give the coefficient the carriers' own sign, and leave the Fermi level within 0.5 eV of the gap. At 300 K its coefficient is under 100 μV/K in size, so the carriers' own conduction of heat would leave a poor thermoelectric.", "The remaining notes are on the crystal's structure and ground state.", "The crystal's relaxation began in space group Pnnm with 10 atoms in the primitive cell, and ended within 0.03 Å of the higher symmetry of space group Immm.", "The crystal lies 77 meV per atom above another structure of this formula, one built by analogy with a form of Bi₂Te₂S, in space group R-3m."]}, "run_times": {"this_property": ["r²SCAN single point, 2 runs (5 atoms): 7 s (64 k-points) and 9 s (243 k-points) on 4 vCPUs (AMD EPYC).", "r²SCAN single point with band energies, 5 runs (5 atoms, 64 k-points): from 6 s (bands at 17 k-points) to 10 s (bands at 93 k-points) on 4 vCPUs (AMD EPYC), summing to 38 s.", "r²SCAN+SOC single point with band energies, 7 runs (5 atoms, 64 k-points): from 11 s (bands at 130 k-points) to 30 s (bands at 132 k-points) on 16 vCPUs, summing to 2.3 min.", "r²SCAN+SOC single point with band energies, 3 runs (5 atoms, 64 k-points): from 19 s (bands at 6 k-points) to 24 s (bands at 15 k-points) on 4 vCPUs (Intel Xeon), summing to 65 s.", "Gaussian-process model of a hybrid's correction to the bands, 4 runs: 2 s each on 4 vCPUs, summing to 8 s.", "HSE06+SOC single point with band energies, 3 runs (5 atoms, 48 k-points, light settings): from 94 s (bands at 16 k-points) to 1.7 min (bands at 21 k-points) on 16 vCPUs (Intel Xeon), summing to 5.0 min.", "BoltzTraP2, band interpolation and Boltzmann transport (5 atoms, 5 bands, 724 irreducible k-points): 20 s on 4 vCPUs (AMD EPYC).", "BoltzTraP2, band interpolation and search for valleys (5 atoms, 5 bands, 724 irreducible k-points): 17 s on 4 vCPUs (AMD EPYC).", "Together these used 2.1 vCPU-hours."]}}